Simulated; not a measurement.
{"formula": "BaFeSi4O10", "space_group": "P4/ncc", "property": "a first look at the mean thermal expansion and, from orthorhombic up, each axis's", "method": {"name": "quasi-harmonic phonons in a learned potential, starting from the crystal as relaxed in r²SCAN+U (U = 2.5 eV on Fe)", "program": "the learned potential PET-OMat", "settings": {"potential": "PET-OMat"}, "run_in": "PET-OMat", "by_quantity": ["Grüneisen parameter: PET-OMat, quasi-harmonic to first order, on a structure that the potential relaxed and DFT didn't, at 300 K", "heat capacity: PET-OMat, quasi-harmonic to first order, at constant pressure, on a structure that the potential relaxed and DFT didn't, at 300 K", "linear thermal expansion: PET-OMat, quasi-harmonic to first order, on a structure that the potential relaxed and DFT didn't, at 300 K; a mean over directions"], "in_general": "The potential, not DFT, relaxes the crystal, whose phonons are calculated with it pulled and pushed. Grüneisen's relation gives the expansion, at the volume of 0 K. A potential's phonons can change erratically with strain. Which axis expands most is often wrong. The potential gives the forces and stresses. Our own scripts relax the crystal and take its compliance and force constants by finite differences, phonopy interpolates those, and the scripts sum over the modes.", "caveats": ["This first-order formula was chosen here over the full quasi-harmonic one because it matched measured expansions better, and this crystal may have been among those compared."]}, "caution": "Some of these results are doubtful; see the notes after them.", "values": {"mean_linear_thermal_expansion_at_300_K_by_a_learned_potential_in_10⁻⁶/K": 2.6, "mean_linear_thermal_expansion_from_300_to_1000_K_by_a_learned_potential_in_10⁻⁶/K": null, "mean_Grüneisen_parameter_at_300_K_by_a_learned_potential": 0.34, "thermal_pressure_coefficient_at_300_K_by_a_learned_potential_in_MPa/K": 0.64, "Reuss_bulk_modulus_at_300_K_by_a_learned_potential_in_GPa": null, "heat_capacity_at_constant_pressure_at_300_K_by_a_learned_potential_in_J/(K·mol_of_atoms)": 16.8, "thermal_expansion_along_a_at_300_K_by_a_learned_potential_in_10⁻⁶/K": -10.5, "thermal_expansion_along_b_at_300_K_by_a_learned_potential_in_10⁻⁶/K": -10.5, "thermal_expansion_along_c_at_300_K_by_a_learned_potential_in_10⁻⁶/K": 28.8}, "structure": {"origin_choice": 2, "cell": {"a": 7.553, "c": 16.181}, "sites": [["Ba", "4b", 0.75, 0.25, 0], ["Fe", "4c", 0.25, 0.25, 0.0926], ["Si", "16g", 0.0174, 0.0666, 0.3456], ["O", "8f", 0.529, 0.471, 0.25], ["O", "16g", 0.0035, 0.2204, 0.863], ["O", "16g", 0.0236, 0.1134, 0.0902]], "relaxed_in": "r²SCAN+U (U = 2.5 eV on Fe)", "starting_structure": "a measured one from the Crystallography Open Database"}, "notes_on_the_results": {"notes": ["Thermal expansion, quasi-harmonic to first order, in the learned potential PET-OMat, which learned PBE. The potential itself relaxed the crystal, to 14.93 Å³ per atom, and every value here is for that structure, which DFT didn't relax. The phonons are on a dense mesh, with the crystal pulled and pushed a little. The axes are those of its cell in P4/ncc, with a = 7.64 and c = 16.39 Å. The values along them are very unsure: the length of our pulls alone can part two equivalent directions by 10 × 10⁻⁶/K, as it did when hcp Zr was treated as orthorhombic. It leaves out electrons, spins, defects, melting and other changes of phase, and any anharmonicity beyond the modes' shift with strain. PET-OMat learned the oxides and fluorides of Fe with a Hubbard U. PET-OMat takes no spins as input, and learned mostly from parallel ones.", "At 300 K the mean linear coefficient is 2.6 × 10⁻⁶/K: −10.5 across c and 28.8 along c. The mean coefficient is −0.1 at 100 K, 1.6 at 200 K, 3.3 at 400 K and 3.8 at 500 K. By 700 K its length along an axis has changed by over 1.7%, beyond which this first-order theory isn't trusted. At face value, and if the crystal stays solid, it gives an average of 4.0 from 300 to 1000 K, which isn't counted as a result. The modes and the stiffness are kept as at 0 K, so a real crystal's coefficient usually rises further when hot.", "At 300 K the coefficient is the mean Grüneisen parameter, 0.34, times the heat capacity, 1.85 J/(K cm³), over three times the bulk modulus, 81.8 GPa by Reuss's bound, all at the volume that zero-point motion gives at 0 K. The first two multiply to the thermal pressure coefficient, by which the pressure rises at fixed volume: 0.64 MPa/K.", "The lowest third of the modes, at 138 cm⁻¹ on average and with 53% of their kinetic energy on O, have a Grüneisen parameter of −0.03, and add −0.1 × 10⁻⁶/K to the mean coefficient. For the middle third (374 cm⁻¹, 78% on O) those are 0.72 and 2.1, and for the highest (885 cm⁻¹, 57% on O) 0.57 and 0.6.", "Modes with a negative Grüneisen parameter, which stiffen as the crystal swells, take 2.1 × 10⁻⁶/K from the mean coefficient, which is 45% of what the rest adds. They lie at 56 cm⁻¹ on average, with 41% of their kinetic energy on Ba.", "If the cell were held, the thermal pressure would grow by −1.35 across c and 2.81 along c, in MPa/K. The compliances that turn that into strain, at the volume of 0 K, are S₁₁ + S₁₂ = 4.67, S₁₃ = −1.48 and S₃₃ = 8.81 per TPa.", "Zero-point motion changes the static crystal's volume by +0.69%, and warming to 300 K by a further +0.07%. The bulk modulus, 87.7 GPa in the static crystal, changes far more steeply with that than a crystal's usually does. So the 79.1 GPa that it comes to when warm isn't counted as a result, and the coefficients, which are divided by it, are less sure. The heat capacity at 300 K is 16.8 J/(K·mol of atoms) at constant volume, and 16.8 at constant pressure."], "on_the_method": {"caveats": ["The phonons are on a dense mesh, with the crystal pulled and pushed a little. The axes are those of its cell in P4/ncc, with a = 7.64 and c = 16.39 Å. The values along them are very unsure: the length of our pulls alone can part two equivalent directions by 10 × 10⁻⁶/K, as it did when hcp Zr was treated as orthorhombic. It leaves out electrons, spins, defects, melting and other changes of phase, and any anharmonicity beyond the modes' shift with strain."]}}, "run_times": {"this_calculation": ["The learned potential PET-OMat, relaxation (64 atoms): 23 s on 4 vCPUs (AMD EPYC).", "The learned potential PET-OMat, relaxation, and quasi-harmonic phonons in supercells (64-atom unit cell): 21 min on 16 vCPUs (AMD EPYC).", "Together these used 5.5 vCPU-hours."]}}